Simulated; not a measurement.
{"formula": "SrCu(SeO4)2", "space_group": "P-1", "property": "electric field gradients and quadrupole couplings", "method": {"name": "r²SCAN+U (U = 3 eV on Cu)", "program": "dft", "known_error": "In our tests on 74 crystals, none a known magnet or with a U, 83 quadrupole couplings lay typically 10% from the measured ones, but small ones can be far off, and in four salts with nearly degenerate d orbitals Fe's Mössbauer splittings were mostly 1.6 to 3 times too large."}, "notes": ["The gradients are for atoms at rest. Vzz is the tensor's principal value of largest size. A coupling is the size of eQVzz/h, for the isotope's tabulated quadrupole moment Q (Stone, IAEA, INDC(NDS)-0833, 2021). A site's number counts its element's sites in the structure's order.", "The gradients are those of the magnetic state, whose order, uneven filling of the orbitals or slight distortion can give a site a gradient or an asymmetry that the structure's symmetry forbids. Where it makes a site's atoms differ, the largest is given. An NQR line leaves out the hyperfine field of that order, which would split it.", "The remaining notes are on the crystal's structure and ground state.", "In our tests on ten oxides and oxychlorides of divalent Cu, the gap in r²SCAN with a U missed measured ones by 0.4 eV on average, and was from 1.0 too narrow to 0.4 too wide.", "r²SCAN+U can choose the wrong magnetic order, or give one to a crystal that really has none.", "With a U, an order of the d orbitals can distort a crystal far more than it really does."], "caution": "Some of these results are doubtful; see the notes after them.", "values": {"sites": {"Sr": {"Vzz_1e21_V_per_m2": 2.73, "asymmetry": 0.89, "isotope": "87Sr", "quadrupole_coupling_size_MHz": 20.1, "highest_NQR_line_MHz": 3.13}, "Cu": {"Vzz_1e21_V_per_m2": -23.1, "asymmetry": 0.1, "Vzz_axis": "at 86° to its shortest bond (to O)", "isotope": "63Cu", "quadrupole_coupling_size_MHz": 123, "highest_NQR_line_MHz": 61.4}, "Se": {"Vzz_1e21_V_per_m2": 2.38, "asymmetry": 0.89}, "O1": {"Vzz_1e21_V_per_m2": 17.1, "asymmetry": 0.4, "isotope": "17O", "quadrupole_coupling_size_MHz": 10.6, "highest_NQR_line_MHz": 3.09}, "O2": {"Vzz_1e21_V_per_m2": 17.6, "asymmetry": 0.21, "isotope": "17O", "quadrupole_coupling_size_MHz": 10.9, "highest_NQR_line_MHz": 3.23}, "O3": {"Vzz_1e21_V_per_m2": 16.2, "asymmetry": 0.03, "isotope": "17O", "quadrupole_coupling_size_MHz": 10.0, "highest_NQR_line_MHz": 3.01}, "O4": {"Vzz_1e21_V_per_m2": 17.3, "asymmetry": 0.4, "isotope": "17O", "quadrupole_coupling_size_MHz": 10.7, "highest_NQR_line_MHz": 3.11}}}, "structure": {"cell": {"a": 4.882, "b": 4.914, "c": 7.76, "alpha": 75.28, "beta": 71.75, "gamma": 61.65}, "sites": [["Sr", "1a", 0, 0, 0], ["Cu", "1h", 0.5, 0.5, 0.5], ["Se", "2i", 0.2258, 0.2578, 0.2659], ["O", "2i", 0.1184, 0.4473, 0.6616], ["O", "2i", 0.2023, 0.9249, 0.3144], ["O", "2i", 0.3098, 0.3318, 0.0408], ["O", "2i", 0.4706, 0.7606, 0.6707]], "relaxed_in": "r²SCAN+U (U = 3 eV on Cu)", "starting_structure": "a calculated one from the Alexandria database"}, "ground_state": {"method": "r²SCAN+U", "program": "dft", "energy_above_hull_meV_per_atom": 64, "magnetic_order": "ferromagnetic", "kind_of_order_is_decided_in_this_method": false}, "notes_on_the_results": {"notes": ["By Löwdin's projections, Cu's d orbitals hold 9.20 electrons, and dxy + dx²−y² − (dxz + dyz)/2 − dz² is −0.73, with z along the axis of Vzz. These counts move charge from anions to cations, so they compare only between sites with like neighbours, and to about 0.03 electron. A positive imbalance makes Vzz more positive, but uneven p orbitals, which aren't counted, often outweigh it.", "Where the asymmetry is near 1, Vzz's sign and axis say little.", "The remaining notes are on the crystal's structure and ground state.", "The crystal's relaxation began in space group R-3 with 12 atoms in the primitive cell, and didn't keep that symmetry.", "The magnetic order is undecided, since the lowest states are too close to rank with confidence.", "The gap depends on the order: in r²SCAN+U and on the same k-points, another state, with opposed spins and no net moment, has a gap that is 0.13 eV wider.", "The electrons with a U may settle in several states, and this is the lowest that a search found in this cell."]}, "run_times": {"this_property": ["r²SCAN+U single point with electric field gradients (12 atoms, 256 k-points, spin-polarised): 32 s on 16 vCPUs (AMD EPYC).", "r²SCAN+U single point (12 atoms, 256 k-points, spin-polarised): 43 s on 16 vCPUs (AMD EPYC).", "Together these used 20 vCPU-minutes."]}}